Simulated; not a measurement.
{"series": "Crystals of M(NMe2)4Cl (NMe2 is C[N-]C)", "what_changes": "the metal M, or the crystal's form", "about": "These values are gathered from the members' own records, and the series may have further members that aren't given here. A pair of members is compared in the methods that have both. The methods disagree on it if two put it in opposite orders, each by more than any stated margin, and it's otherwise too close to tell if one is within that margin. Signs are counted likewise. A percentage is null where the mean size is within the margin. Agreement between methods doesn't show that they're right.", "quantities": [{"quantity": "the static energy of sublimation, in kJ/mol", "methods_and_checks": ["Plane-wave PAW DFT in VASP 6.6.1, at 520 eV, without spin–orbit coupling. rev-vdW-DF2 relaxed the crystal, with its cell and in its starting symmetry unless a mode at Γ proved clearly unstable, and the free molecule. r²SCAN-D4, r²SCAN+rVV10 and, in all but the dearest crystals, PBE0-D4 are single points on those structures. The compound is taken to stay this crystal and to evaporate whole: melting, other crystal forms, the loss of a ligand and decomposition weren't calculated, so a value doesn't show that it can be sublimed. In a check against measurements, rev-vdW-DF2 met our marks for enthalpies and temperatures, but missed our mark for changes between like compounds. They're mostly halides, carbonyls, cyclopentadienyls and β-diketonates, with no amide or alkoxide. Some vibrations, single points and gases' shapes were redone after its first scores. On 69 measured crystals the enthalpy's mean error was 13% in rev-vdW-DF2, 13% in r²SCAN-D4, 19% in r²SCAN+rVV10 and 11% in PBE0-D4, with biases of +8%, +3%, +17% and +3%. Part of that is the measurements', as two of one compound differ by 13% on average, in the 39 that have several. In rev-vdW-DF2 the change between 92 like pairs was off by 14 kJ/mol (81% of its mean size), with the right sign in 40 of the 53 changes of 10 kJ/mol or more. On 29, the kelvins at which a measured pressure is reached were off by 8%, 12%, 8% and 12%, in that order of methods, and the pressures by a mean 1.0, 1.6, 1.0 and 1.7 powers of ten. For the 16 metal-organics, hypothetical packings included, log10 of the calculated pressure over the measured one averaged +1.2, +1.9, +0.1 and +2.4, and 9 M(acac)3's entropies of sublimation were 12 to 20% too high, which r²SCAN+rVV10's high enthalpies offset. Hypothetical packings were off by 24% in 25 enthalpies and 15% in 6 temperatures, in rev-vdW-DF2. The worst temperature, ZrBr4's, was off by -44%."], "members": [{"member": "Nb(NMe2)4Cl in P2_1/c, hypothetical, packed as its analogue in COD 4068254", "rev-vdW-DF2": 104.3, "r²SCAN-D4": 93.8, "r²SCAN+rVV10": 108.4, "PBE0-D4": 87.7}, {"member": "Ta(NMe2)4Cl in P2_1/c, COD 4068254", "rev-vdW-DF2": 103.7, "r²SCAN-D4": 91.6, "r²SCAN+rVV10": 107.1, "PBE0-D4": 86.3}], "agreement": {"margin": 2.0, "all methods": {"on_each_member's_sign": {"agree": 2, "disagree": 0}, "on_each_pair's_order": {"agree": 0, "disagree": 0, "too_close_to_tell": 1}}, "r²SCAN-D4 against rev-vdW-DF2": {"on_each_member's_sign": {"agree": 2, "disagree": 0}, "on_each_pair's_order": {"agree": 0, "disagree": 0, "too_close_to_tell": 1}, "mean_difference": -11.3, "mean_absolute_difference_as_percent_of_the_mean_size": 10.9, "mean_absolute_difference_in_changes_between_members_as_percent_of_their_mean_size": null}, "r²SCAN+rVV10 against rev-vdW-DF2": {"on_each_member's_sign": {"agree": 2, "disagree": 0}, "on_each_pair's_order": {"agree": 0, "disagree": 0, "too_close_to_tell": 1}, "mean_difference": 3.75, "mean_absolute_difference_as_percent_of_the_mean_size": 3.6, "mean_absolute_difference_in_changes_between_members_as_percent_of_their_mean_size": null}, "PBE0-D4 against rev-vdW-DF2": {"on_each_member's_sign": {"agree": 2, "disagree": 0}, "on_each_pair's_order": {"agree": 0, "disagree": 0, "too_close_to_tell": 1}, "mean_difference": -17.0, "mean_absolute_difference_as_percent_of_the_mean_size": 16.3, "mean_absolute_difference_in_changes_between_members_as_percent_of_their_mean_size": null}}}]}